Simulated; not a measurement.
{"formula": "LaMg9Rh3", "space_group": "C2/m", "property": "barrier to an atom's migration", "of": {"atom": "Mg", "mechanism": "interstitial", "path": "the easiest"}, "method": {"name": "r²SCAN in a supercell, on paths from nudged elastic bands in the learned potential PET-MAD", "program": "The DFT code, with UPET 0.3.1 and ASE 3.30 for the paths", "known_error": "For self-interstitials in our tests, plain r²SCAN was within 0.06 eV of the measured barrier in four pure metals, and 0.8 eV above it in platinum."}, "notes": ["The barrier is the least energy, above the lowest form of one isolated interstitial, at which the hops that were found join into an endless path. The energy to make the interstitial, its binding to other defects, and zero-point motion are left out.", "The supercell has 65 atoms and repeats every 10.8 Å, with the crystal's lattice held. The interstitial is neutral, since the crystal is a metal.", "The potential's own figures and the hops' lengths come from structures that the learned potential PET-MAD relaxed and DFT didn't. The potential was trained on r²SCAN.", "An element's sites are numbered in the order in which the structure lists them.", "The search follows a limited number of forms and hops, and can miss a lower path.", "Fixed settings of the search for hops, unless a run says otherwise: BFGS relaxes the defect's forms to 0.015 eV/Å or for 150 steps, whichever comes first. Each hop is first relaxed halfway along, in up to 5 of the roomiest ways past the atoms in between. Only hops that may bear on a barrier, and a few more, get a band, by one of those ways. Another way gets one only if its middle lies below that band's top, so a lower way can be missed. A band starts with 5 to 9 images between its ends, and has springs of 1 eV/Å² and the improved tangent. FIRE moves it to 0.3 eV/Å or for 25 steps, and then, with its top image climbing and looser limits for the others, to 0.04 eV/Å or for 80 steps. A band that passes a resting place is split there. A top image that hasn't settled is then moved on its own, by BFGS. A hop is given up if its ends relax to other places, if over 0.12 eV/Å is left on its top image, or if an atom jumps over 2.2 Å between images. In a larger cell BFGS relaxes each form and saddle to 0.01 eV/Å or for 110 steps, with a saddle kept from moving along its unstable mode, or along its band if none is found. It counts as lost there if its fastest atom's distance to one of its 4 nearest neighbours changes by over 0.3 Å. Any band still running 120 minutes into the search is stopped, and so is any relaxation at 180 minutes.", "Fixed settings of the denser bands in PET-MAD: up to 12 hops that still have no saddle, and may decide the easiest path or the barrier that was asked for, get such bands from two starts, and keep the lower. Those have 7 to 35 images between their ends, whatever number the run has set, and springs of 5 eV/Å². FIRE moves them whole for up to 250 steps, and only then do their top images climb, by BFGS. They are given up 220 minutes into the search, and in this potential the search's other two limits on time are 180 minutes longer than usual.", "Fixed settings of DFT's correction of a hop: it takes up to 10 quasi-Newton steps, which start from the potential's force constants and move no atom over 0.2 Å. They end once the next is predicted to change the energy by under 0.02 eV, or 0.06 after the last that is allowed, and that change is added. A saddle whose first forces reach 0.15 eV/Å (rms) is also tested by a step off it, if any step is left."], "caution": "Some of these results are doubtful; see the notes after them.", "values": {"barrier_eV": 0.13, "path_crosses_the_crystal": "along c", "hops_calculated_in_DFT": [{"between": "form C and form D", "length_Å": 1.2, "saddle_above_the_lowest_form_eV": 0.1}, {"between": "form B and form D", "atoms_move_by_Å": [1.22, 0.93], "saddle_above_the_lowest_form_eV": 0.1}, {"between": "form B and form C", "atoms_move_by_Å": [2.64, 1.87, 1.71], "saddle_above_the_lowest_form_eV": 0.13}, {"between": "form B and form B", "atoms_move_by_Å": [1.72, 1.71, 1.71], "saddle_above_the_lowest_form_eV": 0.13}, {"between": "form B and form D", "atoms_move_by_Å": [2.64, 2.18, 1.71], "saddle_above_the_lowest_form_eV": 0.13}, {"between": "form A and form A", "atoms_move_by_Å": [2.42, 2.42], "saddle_above_the_lowest_form_eV": 0.27}, {"between": "form A and form D", "atoms_move_by_Å": [2.63, 2.18], "saddle_above_the_lowest_form_eV": 0.38}], "energy_above_the_lowest_form_eV": {"form B": 0.0, "form A": 0.04, "form C": 0.05, "form D": 0.09}, "neighbours_of_the_atom_that_moves_farthest": {"at_the_limiting_saddle": "1 Rh at 2.58 Å and 6 Mg at 2.69 to 2.84 Å", "nearest_other_atom_there": "Mg at 3.48 Å", "nearest_Rh_there_had_they_not_moved": "2.36 Å"}, "by_the_learned_potential_alone": {"barrier_without_size_correction_eV": 0.38, "energies_along_the_limiting_hop_without_size_correction_eV": [0.12, 0.26, 0.38, 0.35, 0.26, 0.17, 0.13], "limiting_hop_bows_by_Å": 0.2}}, "structure": {"cell": {"a": 5.662, "b": 13.594, "c": 7.273, "beta": 112.75}, "sites": [["La", "2a", 0, 0, 0], ["Mg", "2d", 0, 0.5, 0.5], ["Mg", "8j", 0.1185, 0.3853, 0.2134], ["Mg", "8j", 0.1491, 0.1769, 0.3252], ["Rh", "2c", 0, 0, 0.5], ["Rh", "4e", 0.25, 0.25, 0]], "relaxed_in": "r²SCAN", "starting_structure": "a calculated one from the Alexandria database"}, "ground_state": {"method": "r²SCAN", "program": "dft", "energy_above_hull_meV_per_atom": 77, "magnetic_order": "none"}, "notes_on_the_results": {"notes": ["As the potential relaxes it in this supercell, without DFT, the interstitial can rest in several forms. Form A is at (0.54, 0.50, 0.42), with 1 Rh at 2.42 Å and 7 Mg at 2.79 to 3.05 Å (1 atom of Rh has moved 1.7 Å). Form B, which is 0.12 eV higher, is a pair of Mg atoms 2.62 Å apart, in place of one on a site of Mg3 (1 atom of Rh has moved 1.1 Å). Form C, which is 0.13 eV higher, is at (0.73, 0.31, 0.10), with 2 Rh at 2.40 to 2.59 Å and 6 Mg at 2.62 to 3.03 Å (1 atom of Rh has moved 1.3 Å). Form D, which is 0.17 eV higher, is at (0.00, 0.18, 0.00), with 2 Rh at 2.44 Å, 4 Mg at 2.71 to 3.16 Å and 1 La at 3.02 Å.", "The potential's figures are counted from its own lowest form, which it puts 0.12 eV below the one that is lowest in r²SCAN.", "The barrier isn't corrected for the strain between the defect and its periodic copies, which is often worth 0.1 eV. The potential's correction, from a cell of 260 atoms (17.4 Å), wasn't applied, since the potential misses r²SCAN's energy for a form or saddle here by over 0.2 eV. The potential's own barrier is about the same in both cells, at 0.38 and 0.38 eV.", "On the potential's interstitial and saddle, r²SCAN found forces of 0.07 eV/Å (rms). Relaxing them in r²SCAN moved atoms by up to 0.13 Å. That took 1 step for the interstitial and 1 step for the saddle.", "Of 40 candidate hops, the potential has a finished band for 33. With no correction for the cell's size, it has the limiting hop's top at 0.38 eV. The lowest hops that this calculation left to the potential are one from form A to form C, in which 2 atoms move together, by 2.63 and 1.87 Å, with its top at 0.47 eV; one from form B to form A, in which 2 atoms move together, by 2.26 and 1.71 Å, at 0.47 eV; one from form B to form B, in which 4 atoms move together, by 2.47, 2.27, 1.71 and 0.93 Å, at 0.53 eV. Those with no finished band include one from form B to form C, of 0.93 Å, whose roughly relaxed middle lies at 0.18 eV.", "By the potential alone, on structures that it relaxed and with its size corrections, joining hops into one network in the ac plane takes 0.11 eV more than its own easiest path.", "No barrier is given for all three directions, since in the learned potential PET-MAD the atoms round the interstitial rearrange too far for it to be followed from site to site, which can be a sign that the crystal itself is unstable.", "In the supercell the potential has 0.38 eV for the saddle that limits its own easiest path, and on the same structures, with no atom moved, a second potential, PET-OMat, has 0.29 eV."]}, "run_times": {"this_property": ["The learned potential PET-MAD, relaxations and nudged elastic bands for an interstitial's hops, then single points of the smaller cell in PET-OMat (66 atoms, at least 33 paths, minima and saddles relaxed again with 261 atoms): 2.7 h on 16 vCPUs (Intel Xeon).", "The learned potential PET-MAD, finite-difference Hessian to precondition DFT's steps, 11 runs (66 atoms): 49 to 62 s each on 4 vCPUs (AMD EPYC), summing to 10 min.", "r²SCAN single point, 22 runs (66 atoms, 48 k-points): 1.7 to 4.6 min each on 16 vCPUs, summing to 65 min.", "Together these used 61 vCPU-hours."]}}